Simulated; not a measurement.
{"molecule": "BeMe2", "what": "The cross section and rate for the ionisation of dimethylberyllium by electrons, with its polarisability, in the gas", "formula": "C2H6Be", "ligands": {"Me": "methyl"}, "about": "Each species is calculated as one molecule in vacuum, in its lowest form found. Molecules are chosen to fill series, and some have never been made.", "series": ["The ions of MMe2, in the gas", "The ions of BeX2, in the gas"], "method": {"structure": "The lowest form found of the neutral, a singlet, from starts that the learned potential OrbMol-v2 proposed. It was relaxed in ωB97X-D3(BJ), in PySCF.", "cross_section": "The binary-encounter-Bethe (BEB) model of Kim and Rudd (Phys. Rev. A 50, 3954), a formula with no fitted constant, on the binding and kinetic energies of Hartree–Fock orbitals from PySCF 2.15.1. Those are in def2-TZVP. The level with the largest share (100%) of the orbital that ωB97X-D3(BJ)'s ion lacks is moved to ωB97M-V's vertical ionisation energy, as is any that lies above that, and the others keep Hartree–Fock's energies, which are often too deep. The rates depend strongly on those levels, so they're rougher than the peak. It's the total over all the ions that a collision gives, but leaves out excitation followed by autoionisation. Orbitals of like energies are listed together.", "on_G₀W₀'s_levels": "The same sum, on ωB97X-D3(BJ)'s orbitals in that basis, with their binding energies from PySCF's G₀W₀ (density-fitted, by analytic continuation), and with no level moved. Each estimates a band of the photoelectron spectrum, without spin–orbit coupling, though beyond about 20 eV a real band often breaks up into satellites. Levels that DFT puts deeper than 40 eV only keep DFT's energies, and are marked so. A level's make-up is Löwdin's, in the free atoms' orbitals.", "dipole_and_polarisability": "ωB97M-V without its VV10 term, in PySCF, with all electrons in x2c-TZVPPall and diffuse functions. The polarisability is the electronic part alone, from the dipole in small static fields."}, "checks_against_measurements": ["On 13 measured peak cross sections of main-group molecules (etchants, CO2 and halides of Si, Ga, Ge and Sn), BEB on Hartree–Fock's levels is off by a mean of 1.54 Å² (20.6%), and it misses the limits that were set beforehand (20% in values, 50% in their differences, and 85% of those with the right sign). Its mean signed error is -9.8%, and its largest is 3.71 Å². Its differences between related molecules are 38% off, and 10 of the 11 that are clearly not zero have the right sign. On those 13, BEB on G₀W₀'s levels is off by 22.7%, and misses the limits too. On 7 more (alcohols, oxides of nitrogen and C2H2), which are too few to judge, the two are off by 12.5% and 20.6%, or 16.1% and 19.5% with a rough value for SiMe4.", "The rates, and the cross sections away from the peak, aren't checked.", "On 240 measured photoelectron bands up to 20 eV, of 50 small closed-shell molecules with no metal (matched in order), G₀W₀ is off by a mean of 0.24 eV (1.6%) and at most 1.0 eV, which passes the limit of 3% that was set beforehand. On 58 measured first bands of closed shells, many with heavy atoms, G₀W₀ is off by a mean of 0.15 eV (1.3%) and at most 0.5 eV, which passes the limit of 3% that was set beforehand. Radicals' aren't checked.", "On 16 measured polarisabilities (of hydrides, halides, three metallocenes and OsO4), ωB97M-V is off by a mean of 0.31 Å³ (3.6%), which passes the limit of 6% that was set beforehand, as do its trends. It had no case like this one, so this counts as unchecked."], "vertical_ionisation_energy_eV": {"ωB97M-V": 10.53, "PBE0-D3(BJ)": 10.29, "r²SCAN-D4": 10.12, "B2GP-PLYP-D3(BJ)": 10.49, "CCSD(T)": 10.66}, "Hartree–Fock_orbitals_[binding_eV,kinetic_eV,electrons]": [[11.3, 28.9, 2, "moved to the ionisation energy"], [12.2, 27.8, 2], [14.3, 24.8, 8], [24.7, 32.5, 4], [126.2, 183.9, 2], [304.1, 435.9, 4]], "BEB_cross_section_Å²": {"12 eV": 0.184, "15 eV": 0.966, "20 eV": 3.04, "30 eV": 5.72, "50 eV": 7.76, "70 eV": 8.08, "100 eV": 7.73, "200 eV": 5.98, "500 eV": 3.43, "1000 eV": 2.06}, "its_peak": {"eV": 69, "Å²": 8.08}, "BEB_rate_coefficient_for_Maxwellian_electrons_m³_per_s": {"kT = 2 eV": {"value": 1.5e-16, "with_the_methods'_highest_and_lowest_ionisation_energies": [1.4e-16, 1.7e-16]}, "kT = 3 eV": {"value": 1.4e-15, "with_the_methods'_highest_and_lowest_ionisation_energies": [1.4e-15, 1.6e-15]}, "kT = 5 eV": {"value": 1e-14, "with_the_methods'_highest_and_lowest_ionisation_energies": [1e-14, 1.1e-14]}, "kT = 10 eV": {"value": 5.6e-14, "with_the_methods'_highest_and_lowest_ionisation_energies": [5.6e-14, 5.8e-14]}}, "on_G₀W₀'s_levels": {"G₀W₀_levels_[binding_eV,kinetic_eV,electrons,make-up]": [[10.7, 29.6, 2, "85% C 2p"], [11.7, 28.4, 2, "72% C 2p, 20% Be 2s"], [13.8, 25.3, 8, "59% C 2p, 38% H 1s"], [21.9, 33.4, 4, "53% C 2s, 42% H 1s"], [111.6, 183.4, 2, "99% Be 1s", "DFT's"], [278.3, 435.5, 4, "100% C 1s", "DFT's"]], "BEB_cross_section_Å²": {"12 eV": 0.178, "15 eV": 1.15, "20 eV": 3.31, "30 eV": 6.19, "50 eV": 8.28, "70 eV": 8.58, "100 eV": 8.18, "200 eV": 6.3, "500 eV": 3.61, "1000 eV": 2.17}, "its_peak": {"eV": 68, "Å²": 8.58}, "BEB_rate_coefficient_for_Maxwellian_electrons_m³_per_s": {"kT = 2 eV": 1.6e-16, "kT = 3 eV": 1.6e-15, "kT = 5 eV": 1.1e-14, "kT = 10 eV": 6.1e-14}, "agreement": "Its first level, at 10.72 eV, is 2% above ωB97M-V's vertical ionisation energy. Its peak is 6% above that on Hartree–Fock's levels, and its rate at kT = 3 eV is 10% above theirs."}, "in_ωB97M-V": {"dipole_moment_D": 0.0, "mean_polarisability_Å³": 6.33}, "atoms_in_ωB97X-D3(BJ)_Å": "Be 0.000 0.000 0.000; C 1.521 -0.165 -0.711; H 1.684 -1.177 -1.100; H 1.657 0.525 -1.553; H 2.330 0.037 0.000; C -1.521 0.166 0.711; H -1.611 1.103 1.273; H -1.736 -0.648 1.413; H -2.325 0.163 -0.035", "run_times": ["ωB97X-D3(BJ) relaxations of a neutral species, with its vibrations, and its single points in four functionals and with spin–orbit coupling, and its ions at that structure, its Hartree–Fock orbitals and its dipole in small fields, in PySCF (9 atoms): 121 s on 4 vCPUs (Intel Xeon).", "ωB97X-D3(BJ) single points of a neutral and its cation, with the neutral's Hartree–Fock orbitals and G0W0 levels, in PySCF (9 atoms): 14 s on 4 vCPUs (AMD EPYC)."]}